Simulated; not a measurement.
{"formula": "BaIr2Sn2", "space_group": "P4/nmm", "property": "Bader charges", "method": {"name": "r²SCAN, with Bader's analysis of the density", "program": "our DFT code", "known_error": "In our tests on over 100 crystals, our DFT code's and VASP's mean charges of an element differed by 0.01 e in the median, and by about 0.3 e at most, in perchlorates, where our DFT code's match a calculation with all the electrons."}, "notes": ["Sites are numbered by element in the order of the structure's list, and are given only where an element's atoms differ by 0.05 e or more.", "A Bader charge is not an oxidation state: in a salt it's usually smaller, and in an alloy it also counts how the atoms share the space.", "Our own script averages the atoms' charges, and gives any maximum of the density on a bond between two like atoms of a non-metal or metalloid to those atoms.", "Electrons between the atoms, as in an electride, count as an atom's unless the density has a maximum there.", "The values leave out spin–orbit coupling."], "values": {"mean_charges_e": {"Ba": 1.29, "Ir": -1.17, "Sn": 0.52}, "charges_of_unlike_sites_e": {"Ir1": -0.96, "Ir2": -1.38, "Sn1": 0.56, "Sn2": 0.49}, "mean_basin_volumes_Å3": {"Ba": 24.4, "Ir": 25.9, "Sn": 20.0}}, "structure": {"origin_choice": 2, "cell": {"a": 4.592, "c": 11.035}, "sites": [["Ba", "2c", 0.25, 0.25, 0.2459], ["Ir", "2a", 0.75, 0.25, 0], ["Ir", "2c", 0.25, 0.25, 0.6276], ["Sn", "2b", 0.75, 0.25, 0.5], ["Sn", "2c", 0.25, 0.25, 0.8755]], "relaxed_in": "r²SCAN", "starting_structure": "a calculated one from the Open Quantum Materials Database"}, "ground_state": {"method": "r²SCAN", "program": "our DFT code", "energy_above_hull_meV_per_atom": 14, "magnetic_order": "none"}, "run_times": {"this_property": ["Our DFT code, r²SCAN single point with Bader charges (10 atoms, 384 k-points): 35 s on 4 vCPUs (AMD EPYC)."]}}